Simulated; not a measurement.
{"material": "amorphous Si₈₈B₁₂ oxynitride with 51% N", "family": "silicate glasses and oxynitrides", "design": {"base": "Si", "second": "B", "second_percent": 12, "third": null, "third_percent": 0, "fourth": null, "fourth_percent": 0, "nitrogen": 51}, "nominal_atomic_percent": {"B": 4.71, "N": 30.97, "O": 29.75, "Si": 34.57}, "method": "One cell of this glass, which learned potentials quenched from the melt and DFT then relaxed. One cell's values scatter about the glass's. Springs kept the hot anions from pairing. So fast a quench leaves more disorder than a real glass has, and the composition may really crystallise or unmix. VASP then calculated the cells in r²SCAN+rVV10 at one k-point, without spin. A cell counts as relaxed if no force is over 0.15 eV/Å. A learned potential proposes how the ions follow a strain or a field, and directions in which it slides are pinned. That can leave one cell's modulus a fifth too high. The moduli are Voigt's averages, an upper bound. Neighbours are counted within 1.32 times the cation's usual distance to its three nearest anions, and their means are over the cations. The mean bond length averages each kind of bond's median. The formation energy is from the elements' crystals and molecules, whose runs had their own cutoff and k-meshes, with no correction. The electrons' responses are plain r²SCAN's. The spectrum is of independent electrons on a finer mesh, with the empty bands raised by HSE06's shift. Tauc's line is fitted where α is 30,000 to 200,000 per cm, and no gap is given where it ends well below the cells' lowest transitions. The index is at 633 nm, from ε∞ in a finite field, with that spectrum's dispersion.", "check_against_measurements": {"summary": "Against measurements on dense films and bulk glasses of oxides and oxynitrides, this method's mean error, and its root-mean-square error in a change, were: density 1% low and 5% (45 cases); Young's modulus 18% low and 21% (29 cases); index 1% high and 3% (34 cases); dielectric constant κ 3% low and 37% (76 cases); Tauc gap 13% low and 23% (31 cases, and 1 with no value). Over amorphous materials of all sorts, they were 1% high and 2% for 50 bond lengths, and 1% high and 13% for 53 coordination numbers. No formation energy or thermal conductivity was compared.", "properties": {"density": {"bar": "met", "least_change_taken_as_resolved": "12%"}, "Young's modulus": {"bar": "missed, with an error in a change of 21% (23% among films), against a bar of 11% and 64% for predicting no change", "least_change_taken_as_resolved": "26%"}, "refractive index": {"bar": "missed, with an error in a change of 4.1% among films, against a bar of 3.5% and 19% for predicting no change", "least_change_taken_as_resolved": "7%"}, "dielectric constant κ": {"bar": "missed, with an error in a change of 37% (45% among films), against a bar of 15% and 90% for predicting no change", "least_change_taken_as_resolved": "57%"}, "Tauc gap": {"bar": "missed, with an error in a change of 23%, against a bar of 9% and 39% for predicting no change", "least_change_taken_as_resolved": "26%"}, "mean bond length": {"bar": "missed, with an error in a change of 2.7% among films, against a bar of 2% and 22% for predicting no change", "least_change_taken_as_resolved": "4%"}, "mean coordination number": {"bar": "missed, with an error in a change of 13% (15% among films), against a bar of 10% and 69% for predicting no change", "least_change_taken_as_resolved": "17%"}}}, "caution": "Some of these results are doubtful; see the notes after them.", "atoms_in_the_cell": {"B": 5, "N": 31, "O": 31, "Si": 35}, "density_g_per_cm3": 2.658, "youngs_modulus_gpa": 159.79, "mean_coordination": 3.875, "mean_bond_length_angstrom": 1.665, "formation_energy_ev_per_atom": -1.915, "static_dielectric_constant": 5.735, "refractive_index": 1.746, "tauc_gap_ev": 5.536, "bulk_modulus_gpa": 105.375, "shear_modulus_gpa": 64.056, "electronic_dielectric_constant": 2.987, "hse06_gap_between_levels_at_gamma_ev": 4.862, "failures": [], "structure_from_the_learned_potential": {"cubic_cell_side_angstrom": 10.718, "positions_angstrom": {"B": [[5.536, 2.537, 7.045], [0.135, 6.538, 4.446], [9.814, 2.512, 10.397], [5.007, 0.215, 6.012], [4.882, 4.47, 3.943]], "N": [[5.763, 7.924, 8.224], [6.998, 7.262, 5.781], [1.751, 3.355, 10.702], [1.977, 2.883, 5.252], [5.534, 1.007, 1.522], [7.565, 5.396, 9.498], [4.387, 3.344, 6.702], [6.749, 2.865, 7.838], [3.894, 1.421, 9.9], [9.679, 7.012, 5.219], [8.199, 4.882, 6.666], [1.57, 10.644, 9.489], [5.822, 1.235, 6.513], [4.346, 9.715, 10.167], [1.187, 2.928, 8.233], [9.988, 1.408, 9.442], [4.716, 2.969, 3.81], [0.854, 8.114, 8.079], [1.097, 0.876, 6.907], [10.055, 6.324, 0.488], [3.668, 4.904, 4.58], [6.082, 5.211, 3.724], [8.304, 5.125, 1.674], [1.578, 6.93, 4.755], [9.774, 9.426, 9.242], [9.829, 3.893, 9.941], [3.909, 3.41, 1.193], [2.872, 5.801, 7.104], [10.313, 2.022, 3.721], [1.211, 5.73, 9.34], [4.545, 7.229, 5.403]], "O": [[5.468, 9.646, 6.032], [6.591, 3.237, 1.987], [2.93, 0.188, 1.298], [3.183, 7.584, 9.067], [0.037, 9.134, 4.146], [9.714, 2.308, 1.015], [8.157, 9.337, 4.22], [3.418, 10.281, 7.678], [5.393, 6.999, 10.422], [10.593, 5.985, 3.213], [2.172, 9.338, 5.647], [1.575, 3.623, 2.739], [1.207, 8.163, 0.081], [8.363, 1.655, 5.75], [6.992, 9.508, 1.691], [9.569, 9.388, 6.481], [3.746, 0.649, 5.539], [6.2, 7.772, 3.242], [5.65, 5.32, 8.007], [10.292, 3.256, 6.021], [2.011, 5.764, 1.216], [3.812, 4.135, 9.208], [8.275, 0.847, 2.438], [7.781, 0.401, 10.591], [8.311, 3.726, 4.028], [2.039, 1.042, 3.456], [8.767, 7.724, 2.418], [8.863, 7.243, 7.755], [2.187, 9.145, 2.971], [7.971, 0.291, 8.023], [0.24, 0.128, 1.849]], "Si": [[1.262, 2.423, 3.768], [1.79, 10.601, 2.36], [7.363, 4.345, 2.861], [7.318, 4.463, 7.951], [7.517, 8.611, 2.908], [5.102, 2.61, 2.171], [8.842, 0.14, 9.383], [5.658, 8.101, 6.504], [6.269, 6.48, 9.138], [9.891, 8.474, 7.793], [3.103, 6.283, 5.408], [0.771, 1.22, 8.618], [4.33, 0.348, 0.529], [4.615, 8.177, 9.529], [7.151, 0.354, 1.368], [2.494, 10.708, 6.388], [8.449, 6.466, 6.336], [0.956, 2.597, 6.563], [3.402, 2.992, 10.293], [0.791, 4.073, 9.462], [3.62, 3.254, 5.131], [0.746, 9.123, 9.542], [9.233, 2.72, 4.894], [0.982, 6.523, 0.156], [9.448, 8.738, 5.004], [1.991, 6.8, 8.26], [1.557, 8.609, 4.367], [5.962, 6.762, 4.481], [9.456, 6.323, 2.08], [9.832, 1.269, 2.257], [4.083, 4.686, 7.725], [7.423, 1.437, 7.044], [2.301, 4.146, 1.413], [3.264, 10.704, 9.206], [8.86, 5.143, 10.677]]}}, "structure_relaxed_by_dft": {"cubic_cell_side_angstrom": 10.711, "positions_angstrom": {"B": [[5.539, 2.533, 7.043], [0.132, 6.525, 4.445], [9.797, 2.517, 10.391], [5.005, 0.219, 6.007], [4.884, 4.465, 3.943]], "N": [[5.763, 7.916, 8.225], [6.996, 7.257, 5.777], [1.748, 3.361, 10.687], [1.974, 2.881, 5.252], [5.534, 1.006, 1.523], [7.558, 5.392, 9.491], [4.386, 3.334, 6.705], [6.754, 2.858, 7.842], [3.896, 1.422, 9.881], [9.677, 7.008, 5.217], [8.207, 4.872, 6.656], [1.569, 10.639, 9.481], [5.831, 1.231, 6.507], [4.344, 9.712, 10.166], [1.176, 2.928, 8.224], [9.983, 1.408, 9.448], [4.727, 2.958, 3.811], [0.851, 8.109, 8.075], [1.1, 0.873, 6.899], [10.057, 6.324, 0.489], [3.668, 4.888, 4.585], [6.078, 5.212, 3.72], [8.295, 5.133, 1.666], [1.579, 6.92, 4.75], [9.765, 9.416, 9.248], [9.815, 3.896, 9.927], [3.902, 3.394, 1.197], [2.866, 5.789, 7.097], [10.297, 2.022, 3.727], [1.22, 5.732, 9.337], [4.546, 7.217, 5.407]], "O": [[5.449, 9.637, 6.016], [6.583, 3.243, 1.971], [2.923, 0.216, 1.304], [3.187, 7.594, 9.048], [0.042, 9.135, 4.148], [9.693, 2.317, 1.017], [8.15, 9.34, 4.216], [3.408, 10.253, 7.672], [5.38, 6.987, 10.424], [10.582, 5.971, 3.214], [2.196, 9.327, 5.621], [1.573, 3.594, 2.73], [1.222, 8.163, 0.082], [8.366, 1.66, 5.748], [6.999, 9.498, 1.674], [9.559, 9.386, 6.482], [3.741, 0.672, 5.549], [6.193, 7.774, 3.238], [5.648, 5.315, 7.997], [10.294, 3.273, 6.009], [2.006, 5.757, 1.225], [3.822, 4.139, 9.211], [8.257, 0.849, 2.445], [7.768, 0.411, 10.581], [8.307, 3.739, 4.014], [2.019, 1.014, 3.484], [8.766, 7.718, 2.425], [8.848, 7.241, 7.754], [2.18, 9.123, 2.942], [7.972, 0.285, 8.019], [0.233, 0.141, 1.842]], "Si": [[1.254, 2.411, 3.777], [1.782, 10.591, 2.358], [7.35, 4.354, 2.849], [7.332, 4.454, 7.947], [7.513, 8.608, 2.902], [5.102, 2.606, 2.173], [8.839, 0.142, 9.384], [5.658, 8.099, 6.501], [6.257, 6.469, 9.136], [9.881, 8.469, 7.795], [3.105, 6.272, 5.403], [0.764, 1.217, 8.61], [4.324, 0.355, 0.531], [4.616, 8.176, 9.529], [7.143, 0.356, 1.367], [2.489, 10.694, 6.378], [8.442, 6.461, 6.333], [0.955, 2.593, 6.558], [3.397, 2.99, 10.284], [0.786, 4.078, 9.447], [3.624, 3.231, 5.133], [0.749, 9.122, 9.538], [9.223, 2.739, 4.893], [0.991, 6.523, 0.158], [9.443, 8.737, 5.003], [1.993, 6.799, 8.251], [1.564, 8.594, 4.351], [5.956, 6.76, 4.476], [9.455, 6.319, 2.077], [9.813, 1.279, 2.26], [4.078, 4.677, 7.719], [7.424, 1.435, 7.043], [2.299, 4.135, 1.412], [3.263, 10.693, 9.196], [8.856, 5.147, 10.67]]}}, "notes_on_the_results": {"known_limit": "Over the 6 cells of amorphous Si₈₈B₁₂ oxynitride with 51% N, 4 of the 28 B atoms have only two neighbours. The learned potential's fast quench often leaves such atoms, so boron's coordination here, and the properties that depend on it, needn't be a real glass's. "}, "run_times": ["melt and quench on the learned potential PET-MAD-S 1.6 (with VASP's single points, to correct its pressure), 6 runs (97 to 102 atoms): 3,672 to 15,979 s each on 4 vCPUs (AMD EPYC, Intel Xeon).", "r²SCAN+rVV10 relaxation in VASP, 6 runs (97 to 102 atoms): 264 to 6,288 s each on 16 vCPUs (AMD EPYC, Intel Xeon).", "r²SCAN response to a field in VASP, 3 runs (97 to 102 atoms): 1,034 to 1,412 s each on 16 vCPUs (AMD EPYC).", "r²SCAN+rVV10 force constants in VASP, 3 runs (97 to 102 atoms): 454 to 587 s each on 16 vCPUs (AMD EPYC).", "r²SCAN+rVV10 elastic constants in VASP, 6 runs (97 to 102 atoms): 550 to 10,022 s each on 16 vCPUs (AMD EPYC, Intel Xeon).", "HSE06 levels in VASP, 4 runs (97 to 102 atoms): 95 to 1,918 s each on 16 vCPUs (AMD EPYC, Intel Xeon).", "r²SCAN optical spectrum in VASP, 4 runs (97 to 102 atoms): 485 to 1,687 s each on 16 vCPUs (AMD EPYC).", "r²SCAN response to a field in VASP, with no result: 289 s on 16 vCPUs (Intel Xeon)."]}